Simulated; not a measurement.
{"formula": "Sr10O(PO4)6", "space_group": "P3", "property": "relaxed structure and formation energy", "method": {"name": "r²SCAN", "program": "dft", "known_error": "On oxides and halides in our tests, it missed measured formation enthalpies by 0.07 eV per atom and volumes by 1% on average. Its competing phases and elements may have used any of our builds. Put on one zero, their energies agreed within 0.13 meV per atom in nine of ten, but about one magnetic run in fifty ended in another state."}, "notes": ["The hull is built from a list of measured and predicted phases of these elements, in the same method. Most of those were relaxed by a learned potential and then loosely by DFT, which in a few left the potential's cell as it was.", "A label such as Sr1 counts that element's sites, in the structure's order.", "The formation energy is relative to fcc Sr (ferromagnetic in r²SCAN, unlike the real metal; the moments lower that metal by about 8 meV per Sr atom), black P (measured enthalpies usually start from red P or else from white P, which lies higher) and O₂ molecules.", "Our list of phases has no other structure of this formula, so none was compared.", "The relaxed crystal is itself among the listed phases, one from the Materials Project.", "The gap in r²SCAN is typically 20 to 30% too narrow, by our tests."], "values": {"formation_energy_eV_per_atom": -3.138, "energy_above_hull_meV_per_atom": 14, "cohesive_energy_eV_per_atom": 5.8, "band_gap_eV": 3.25, "gap_is_direct": true, "least_direct_gap_eV": 3.25, "density_g_per_cm3": 4.06, "volume_Å3_per_atom": 14.57, "magnetic_order": "none", "dimensions_of_bonding": 3, "is_polar": true, "nearest_neighbours_Å": {"P–O": 1.54, "Sr–O": 2.35}, "neighbours": {"Sr1": "9 O (3 at 2.57, 3 at 2.69 and 3 at 2.74 Å)", "Sr2": "6 O (3 at 2.48 and 3 at 2.51 Å) [3 more O at 3.30 Å]", "Sr3": "9 O (3 at 2.60, 3 at 2.63 and 3 at 2.68 Å)", "Sr4": "9 O (3 at 2.52, 3 at 2.57 and 3 at 3.02 Å)", "Sr5": "7 O (6 at 2.47 to 2.70 and 1 at 3.18 Å) [1 more O at 3.44 Å]", "Sr6": "7 O at 2.35 to 2.84 Å [distorted SrO₇ pentagonal bipyramid; 1 more O at 3.29 Å]", "P1 and P2": "4 O at 1.54 to 1.55 Å", "O1": "3 Sr at 2.35 Å", "O2, O3, O4, O5, O6 and O7": "1 P at 1.54 to 1.55 Å and 3 Sr at 2.47 to 2.84 Å", "O8 and O9": "1 P at 1.54 Å and 3 Sr (2 at 2.53 to 2.64 and 1 at 3.02 to 3.18 Å)"}, "shortest_distances_of_other_pairs_Å": {"Sr–P": 3.22, "Sr–Sr": 3.57}, "lowest_mixture_of_other_formulas": [{"formula": "Sr3(PO4)2", "space_group": "R-3m", "share_of_atoms": 0.951, "formation_energy_eV_per_atom": -3.162, "structure_is_from": "the Materials Project"}, {"formula": "SrO", "space_group": "Fm-3m", "share_of_atoms": 0.049, "formation_energy_eV_per_atom": -2.976, "structure_is_from": "the Materials Project"}], "energy_above_that_mixture_meV_per_atom": 14}, "structure": {"cell": {"a": 9.744, "c": 7.264}, "sites": [["Sr", "1a", 0, 0, 0], ["Sr", "1a", 0, 0, 0.4913], ["Sr", "1b", "1/3", "2/3", 0.0292], ["Sr", "1b", "1/3", "2/3", 0.5213], ["Sr", "3d", 0.4107, 0.3492, 0.7672], ["Sr", "3d", 0.4299, 0.1086, 0.2547], ["P", "3d", 0.027, 0.3039, 0.7613], ["P", "3d", 0.0727, 0.7083, 0.2644], ["O", "1c", "2/3", "1/3", 0.164], ["O", "3d", 0.038, 0.611, 0.0851], ["O", "3d", 0.0954, 0.8799, 0.7281], ["O", "3d", 0.1448, 0.4837, 0.7727], ["O", "3d", 0.1833, 0.1831, 0.254], ["O", "3d", 0.1952, 0.4496, 0.2867], ["O", "3d", 0.3054, 0.0687, 0.94], ["O", "3d", 0.3649, 0.0951, 0.6074], ["O", "3d", 0.4063, 0.4075, 0.4288]], "relaxed_in": "r²SCAN", "before_relaxation": {"source": "a calculated one from the Materials Project", "space_group": "P3", "cell": {"a": 9.731, "c": 7.25}, "sites": [["Sr", "1a", 0, 0, 0], ["Sr", "1a", 0, 0, 0.4921], ["Sr", "1b", "1/3", "2/3", 0.0325], ["Sr", "1b", "1/3", "2/3", 0.5258], ["Sr", "3d", 0.4144, 0.349, 0.771], ["Sr", "3d", 0.43, 0.1092, 0.2543], ["P", "3d", 0.0285, 0.3049, 0.7624], ["P", "3d", 0.0713, 0.7079, 0.2668], ["O", "1c", "2/3", "1/3", 0.145], ["O", "3d", 0.0397, 0.6118, 0.087], ["O", "3d", 0.0956, 0.8779, 0.7268], ["O", "3d", 0.1451, 0.4846, 0.7756], ["O", "3d", 0.1837, 0.1824, 0.2542], ["O", "3d", 0.1955, 0.448, 0.293], ["O", "3d", 0.3026, 0.0662, 0.9416], ["O", "3d", 0.3664, 0.0944, 0.6098], ["O", "3d", 0.4084, 0.4041, 0.4289]]}}, "notes_on_the_results": {"notes": ["DFT reaches this structure both by itself and after a learned potential has taken the relaxation's first steps. No distortion of lower symmetry was looked for, except any that an order of spins or orbitals brings, so the crystal may be unstable against one.", "Through its 6 to 9 O, each Sr shares faces with 0 to 2 Sr, edges with 0 to 6 Sr and 0 to 3 P, and corners with 0 to 6 Sr and 3 to 6 P. Through its 4 O, each P shares edges with 3 Sr, and corners with 6 Sr.", "No moments survive from a start with parallel spins.", "The band gap is direct, at Γ."]}, "run_times": {"relaxation_and_ground_state": ["The learned potential PET-MAD, first guess at the structure, which DFT may not use (41 atoms): 19 s on 4 vCPUs (AMD EPYC).", "r²SCAN single point, 3 runs (41 atoms): from 15 s (18 k-points, spin-polarised) to 17 s (80 k-points) on 16 vCPUs (AMD EPYC), summing to 48 s.", "r²SCAN relaxation, 2 runs (41 atoms): 13 s (12 k-points, 4 steps) and 22 s (18 k-points, 7 steps) on 16 vCPUs (AMD EPYC).", "r²SCAN single point with band energies, 2 runs (41 atoms, 18 k-points): 15 s (bands at 6 k-points) and 22 s (bands at 21 k-points) on 16 vCPUs (AMD EPYC).", "Together these used 33 vCPU-minutes."]}}